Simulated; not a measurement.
{"formula": "La2Pd6Si", "space_group": "P-3m1", "property": "electric field gradients and quadrupole couplings", "method": {"name": "r²SCAN", "program": "our DFT code", "known_error": "In our tests on 74 crystals, 83 quadrupole couplings of various elements lay typically 10% from the measured ones, and within 25% four times in five, though small ones can be far off."}, "notes": ["The gradients are for atoms at rest. Vzz is the tensor's principal value of largest size. A coupling is the size of eQVzz/h, for the isotope's tabulated quadrupole moment Q (Stone, IAEA, INDC(NDS)-0833, 2021).", "The gradient at Pd is what is left of large parts that cancel. In our repeats of gradients over 0.3 × 10²¹ V/m² that passed our other checks, our DFT code's and VASP's sizes differed by over a quarter at 3 of 36 sites of Pd and 12 of 55 of Pt."], "caution": "Some of these results are doubtful; see the notes after them.", "values": {"sites": {"La": {"Vzz_1e21_V_per_m2": -3.9, "asymmetry": 0.0, "Vzz_axis": "along c", "isotope": "139La", "quadrupole_coupling_size_MHz": 19.4, "highest_NQR_line_MHz": 4.16}, "Pd": {"Vzz_1e21_V_per_m2": -11.0, "asymmetry": 0.74, "isotope": "105Pd", "quadrupole_coupling_size_MHz": 176, "highest_NQR_line_MHz": 48.7}, "Si": {"Vzz_1e21_V_per_m2": -2.79, "asymmetry": 0.0}}}, "structure": {"cell": {"a": 5.77, "c": 5.839}, "sites": [["La", "2d", "1/3", "2/3", 0.1892], ["Pd", "6i", 0.169, 0.831, 0.6984], ["Si", "1a", 0, 0, 0]], "relaxed_in": "r²SCAN", "starting_structure": "a calculated one from the Alexandria database"}, "ground_state": {"method": "r²SCAN", "program": "our DFT code", "energy_above_hull_meV_per_atom": 43, "magnetic_order": "none"}, "notes_on_the_results": {"notes": ["At Pd and Si, a coarser mesh of k-points may change the gradient by up to a quarter, or by 0.04 × 10²¹ V/m² where it is small.", "The remaining notes are on the crystal's structure and ground state.", "The crystal lies 43 meV per atom above another structure of this formula, one built by analogy with a form of La₂Pd₆Be, in space group R-3m."]}, "run_times": {"this_property": ["Our DFT code, r²SCAN single point with electric field gradients, 2 runs (9 atoms): 10 s (14×14×14 k-mesh) and 16 s (11×11×11 k-mesh) on 16 vCPUs."]}}